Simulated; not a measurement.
{"title": "Selective deposition: Ru(tmm)(CO)₃ [tricarbonyl(trimethylenemethane)ruthenium] on a layer of the inhibitor SiMe₃(NMe₂) [(dimethylamino)trimethylsilane] on hydroxylated monoclinic ZrO₂(-111), with 4.5 bridging OH per nm²", "layer": {"each_molecule_binds_by": "SiMe₃(NMe₂) + H* → SiC₃H₉* + C₂H₇N", "molecules_in_the_full_cell": 4, "molecules_per_nm2": 3.0, "note": "The layer is taken as given here, whether or not it would form and last at a process's temperature."}, "notation": "A star marks what is bound to the surface, and an inhibitor's group is written as its formula in square brackets.", "series": [{"series": "Selective deposition: Ru(tmm)(CO)₃ [tricarbonyl(trimethylenemethane)ruthenium] on a layer of SiMe₃(NMe₂) [(dimethylamino)trimethylsilane] on each surface", "what_changes": "the surface"}, {"series": "Selective deposition: each precursor on a layer of SiMe₃(NMe₂) [(dimethylamino)trimethylsilane] on hydroxylated monoclinic ZrO₂(-111), with 4.5 bridging OH per nm²", "what_changes": "the precursor"}, {"series": "Selective deposition: Ru(tmm)(CO)₃ [tricarbonyl(trimethylenemethane)ruthenium] on a layer of each inhibitor on hydroxylated monoclinic ZrO₂(-111), with 4.5 bridging OH per nm²", "what_changes": "the inhibitor"}], "method": {"slab": "The slab was cut from the bulk crystal, with 3 trilayers, of which the lowest is held. Water was split on it, at places that were sought with the learned potential PET-MAD and ranked in r²SCAN+rVV10. Its back has the same ending, which is held too. Learned potentials proposed the layer's packing. For this record DFT relaxed all but the 45 held atoms of the slab's 174 (Zr₃₆Si₄C₁₂H₄₄O₇₈), in a periodic cell of 11.97 by 12.18 Å at 114° (1.33 nm²) that is 32.5 Å high. Those atoms and that height are the full layer's.", "dft": "Plane-wave PAW DFT, with a cutoff of 540 eV (around which the plane waves fade out), the Γ point alone, Gaussian smearing of 0.01 eV and a dipole correction. Each gas is one molecule in a box, at the same cutoff. Structures were converged on r²SCAN+rVV10's own forces, to 0.05 eV/Å, or at worst 0.1, unless a doubt says otherwise, by our optimiser, in which a learned potential only chooses the next point. Each energy is then a single point with a search for lower electronic states, magnetic ones included. The values in HSE06-D3(BJ), optB88-vdW, rev-vdW-DF2 and ωB97M-V are such single points on r²SCAN+rVV10's structures, and not those methods' own minima or saddles.", "search": "The structures were proposed by the potential PET-MAD (PET-MAD-S 1.6, learned from r²SCAN without spin), with D3(BJ) added. For binding, the whole precursor was dropped on the layer from up to 30 starts, and the lowest were briefly annealed with the layer. A reaction's own start counts as bound too, unless the potential's way in to it has a hump that would hinder it. A lower start behind such a hump is noted, or listed as a reaction if it binds by over 1.8 eV. Each search's energies count from the lowest, in DFT, of a few forms of the layer alone, among them any lower one that it had itself made. These reactions were searched, unless a note says otherwise: the sort that is fastest on the clean face and up to two others, at the roomiest places that the layer leaves, and the likeliest of a few sorts of attack on the inhibitor. For each, the precursor was lowered into the layer from up to 30 starts, held with its bonds half made, and annealed. The lowest structures were climbed to saddles, or scanned along those bonds. Where the top was low, the precursor was also drawn back out by stages, to look for a higher point on its way in. DFT then converged the best path's top and its products, but didn't follow the path between them. A saddle has a negative curvature in DFT along the reacting bonds, and may have soft unstable motions besides. Where none was reached, the top is a structure that springs held, without the springs' energy, which can lie above or below the true saddle. Where the way in has a top too, the values are for the one whose free energy at 500 K is estimated to be higher, and each rate takes whichever is higher by its own method and temperature. One search or more was repeated with springs that keep the face's reacting atoms or the attacked inhibitor in place, as its first path had strayed. That can also bar a real path, such as one that pulls an atom out of the face. A second learned potential also annealed some of the best structures, and its structure is used where DFT found that clearly lower. A lower pose or path, or another reaction altogether, may exist.", "states": "All of these are r²SCAN+rVV10's, unless a key names another method. An atom's number is its place in the cell, and a bonded neighbour is any atom within about 1.3 times the sum of the covalent radii, which at a saddle can be a mere contact. Energies count from the surface before the step, with any arriving gas far away. A slab's gap and edges are those of the whole thin slab at its k-points, surface states and underside included, so they aren't the material's own. The dipole is the whole cell's, and is positive where its positive end is on top. The room above a site is the mean distance to the inhibitors' nearest heavy atom from points 1.5, 3 and 4.5 Å above it, each counted up to 6 Å. Positions are those of the precursor and the atoms that hold it, with the vacuum along +z.", "rates": "Rates are by transition-state theory, from each named method's energies on r²SCAN+rVV10's structures, with a value for each temperature. The spread is the range of the methods' logarithms. rev-vdW-DF2 and optB88-vdW are close kin, so their agreement shows little. Gases are ideal, with their translation, rigid rotation, symmetry number and spin. Estimated vibrations come from a rule of ours, which turns a gas's rigid motions into soft vibrations and is fitted to calculated ones, so their prefactors are only typical ones. On 919 calculated states, most of them outside that fit, it misses the free energy's thermal part by 12% on average (about 13-fold in a rate at 280 °C), and by far more with bulky ligands, so it's shifted to match a like calculated state where there is one. For a bulky precursor that is bonded or reacting on an insulator's layer, that shift instead comes from fits of ours to how tightly its structure is held, made on about 4,000 calculated states. With each face left out in turn, they miss those states' thermal part by 5% on average (about threefold in a rate at 250 °C). They're less sure in the most crowded states, and at a top that is no saddle. Every site is taken to cover 0.2 nm², to match the calculated one, to ignore its neighbours and to trap each molecule that strikes it while it's empty. Desorption follows from that by detailed balance. “At once” marks a constant over kT/h, about 10¹³ s⁻¹, where this theory fails and no spread is given. A reaction's rate is how fast an unreacted site is converted for good, if that were its only reaction. A product can fall back until its by-product leaves, or until a further step uses it up, which is assumed to take a second. Only the time that a site spends unreacted is counted, so a rate can exceed that step's. The rate includes the wait for a molecule, so it can't exceed the collisions, and methods that all reach that limit may still differ on the barrier. Tunnelling, other conformers and a weakly bound molecule's free gliding are left out, so the spread isn't the whole error. These are single steps on an ideal face, and not rates of growth."}, "known_errors": ["This method's transition states missed our check against measurements: r²SCAN+rVV10 put 18 of 19, mostly of small molecules on silicon and metals, lower against the gas than experiments do, and was off by 0.38 eV on average (76% of their mean size, or 3.7 decades in a rate at 250 °C), and rev-vdW-DF2 by 0.30 eV (59%). A second check judged r²SCAN+rVV10's mean errors by pass marks that we fixed beforehand. Its measurements are mostly of small molecules, and its desorptions mostly of weakly bound ones, near 200 K. The 55 free-energy barriers to desorption from metals were 22% off, mostly too high, which passes, but is no better than guessing one value for all (rev-vdW-DF2 was 30% off, mostly too low, and misses). Without Au and Ag r²SCAN+rVV10's error is 32%, which would miss. The 31 on bare oxides and graphite were 18% off, which passes (rev-vdW-DF2 was 29% off, and misses). The 20 prefactors of desorption were 1.5 decades off, mostly too high, which only just passes, but is no better than guessing one value for all. The 16 free-energy barriers to a first reaction on metals were 26% off, mostly too low, which misses (rev-vdW-DF2 was 26% off, mostly too low, and misses). The 14 free-energy barriers to a layer's decomposition on metals were 51% off, mostly too high, which misses, and is no better than guessing one value for all (rev-vdW-DF2 was 50% off, and misses). The worst was four times too high, in a perfect layer that left its fragments no free site, and 3 more layers gave no value. The 10 chances that a precursor reacts at a collision were 4.2 decades off, too high in 8, which misses, and is no better than guessing one value for all (rev-vdW-DF2 was 4.0 decades off, too high in 8, and misses). About half of those references are our estimates from the dose that saturates a face, whereas the calculation is for its best site. The 12 chances that H₂ or CH₄ reacts at a collision with a metal were 1.6 decades off, too high in 12, which passes (rev-vdW-DF2 was 1.0 decades off, too high in 10, and passes). The 43 full layers' densities were 27% off, which misses. On metals the outcome was right for 42 of 43 molecules that react on heating, and 18 of 27 that leave whole, which misses. Another 5 of its slowest cases hadn't ended. No rate was checked for a precursor of Mo, Ru or Hf, on a native oxide, or for any precursor on a layer.", "The layer is one packing in a small periodic cell, on an ideal slab, and a missing molecule repeats in every cell. A real layer has a range of gaps, and boundaries and dirt, and can spread aside to make room. A co-reactant can also change it, as by hydrolysing a silane's remaining ligands. So these numbers don't say whether a real film grows. No barrier in a layer has been checked against a measurement.", "Forty cases on layers were searched again, from another seed and with twice the effort. In r²SCAN+rVV10, 76 bound states moved by 0.06 eV on average (5% of the binding), and three were lower by 0.2 to 0.9 eV. 126 reactions' tops moved by 0.15 eV (13% of their mean distance from the gas's level): 12 were lower by 0.2 to 1.3 eV, and 14 higher by 0.2 to 1.0. So the fastest rate at 250 °C moved over a hundredfold on 17 of 75 faces. Both searches share their potentials and their rules for sites, and can miss the same path.", "Outside the rates, energies are electronic ones, extrapolated to no smearing, with no zero-point, thermal or entropy terms and no spin–orbit coupling. They hold for this slab and coverage, and the slab's size wasn't varied for this case.", "These are calculated steps on ideal slabs, and no forecast of whether or where a film grows, even where the methods agree. A rule that we built on such steps called 22 of 50 published cases of selective deposition rightly (44%), where always saying “no selectivity” gets 25."], "on_the_full_layer": {"the_layer_alone": {"room_above_the_roomiest_site_Å": 2.9, "gap_eV": {"r²SCAN+rVV10": 4.28, "HSE06-D3(BJ)": 5.37}, "band_edges_from_the_vacuum_eV": {"r²SCAN+rVV10": {"highest_filled": -6.2, "lowest_empty": -1.92}, "HSE06-D3(BJ)": {"highest_filled": -6.9, "lowest_empty": -1.52}}, "dipole_e_Å": 0.14}, "binding": {"value": {"quantity": "adsorption energy of the whole precursor, which is negative where it binds", "eV": {"r²SCAN+rVV10": -0.46, "HSE06-D3(BJ)": -0.5, "optB88-vdW": -0.59, "rev-vdW-DF2": -0.39, "ωB97M-V": -0.5}, "agreement": "The slab's 5 methods with dispersion agree on the sign, and span 0.20 eV, or 43% of r²SCAN+rVV10's value."}, "held_by": "no bond or hydrogen bond, going by distances", "shortest_distances_Å": {"its H to an inhibitor's H": 2.15}, "height_of_its_Ru_above_the_undisturbed_layer's_highest_heavy_atom_Å": 3.0, "bader_charge_of_the_bound_molecule_e": -0.01}, "reactions": [{"sort": "addition of the face's O–H to its tmm ligand and its Ru", "equation": "O–H* + Ru(tmm)(CO)₃ → O–Ru(CO)₃(tmm·H)*"}, {"sort": "loss of its CO to the gas", "equation": "Ru(tmm)(CO)₃ → Ru(tmm)(CO)₂* + CO"}], "not_searched": ["No attack on the inhibitor was searched, since none of the usual sorts suits it and this precursor.", "The clean face's reaction Ru(tmm)(CO)₃ → RuC₇H₆O₃*, with new covalent bonds wasn't searched here."], "rates": {"celsius": [150, 250, 350], "gas_pressure_Pa": 10, "log10_collisions_with_a_site_per_second": [4.2, 4.2, 4.1], "the_whole_molecule": {"vibrations": "estimated", "entropy_of_adsorption_J_per_mol_K_at_250_C_and_1_bar": -184, "desorption": {"log10_rate_constant_per_second": {"r²SCAN+rVV10": ["at once", "at once", "at once"], "rev-vdW-DF2": ["at once", "at once", "at once"], "optB88-vdW": [11.9, 13.0, "at once"], "HSE06-D3(BJ)": [12.9, "at once", "at once"], "ωB97M-V": [12.9, "at once", "at once"]}}, "log10_share_of_sites_taken_if_it_did_not_react": {"r²SCAN+rVV10": [-9.2, -10.1, -10.6], "rev-vdW-DF2": [-10.0, -10.7, -11.2], "optB88-vdW": [-7.7, -8.8, -9.6], "HSE06-D3(BJ)": [-8.7, -9.6, -10.2], "ωB97M-V": [-8.7, -9.6, -10.3], "spread": [2.3, 1.9, 1.6]}}, "reactions": [{"equation": "O–H* + Ru(tmm)(CO)₃ → O–Ru(CO)₃(tmm·H)*"}, {"equation": "Ru(tmm)(CO)₃ → Ru(tmm)(CO)₂* + CO"}]}}, "on_the_layer_with_one_molecule_missing": {"the_layer_alone": {"room_above_the_roomiest_site_Å": 4.4, "gap_eV": {"r²SCAN+rVV10": 4.27, "HSE06-D3(BJ)": 5.36}, "band_edges_from_the_vacuum_eV": {"r²SCAN+rVV10": {"highest_filled": -6.29, "lowest_empty": -2.02}, "HSE06-D3(BJ)": {"highest_filled": -6.99, "lowest_empty": -1.63}}, "dipole_e_Å": 0.06}, "binding": {"value": {"quantity": "adsorption energy of the whole precursor, which is negative where it binds", "eV": {"r²SCAN+rVV10": -0.81, "HSE06-D3(BJ)": -0.87, "optB88-vdW": -0.98, "rev-vdW-DF2": -0.67, "ωB97M-V": -0.86}, "agreement": "The slab's 5 methods with dispersion agree on the sign, and span 0.31 eV, or 38% of r²SCAN+rVV10's value."}, "held_by": "bonding of its O to the face's Zr", "shortest_distances_Å": {"its O to the face's Zr": 2.68}, "height_of_its_Ru_above_the_undisturbed_layer's_highest_heavy_atom_Å": 0.7, "bader_charge_of_the_bound_molecule_e": -0.02}, "reactions": [{"sort": "addition of the face's O–H to its tmm ligand and its Ru", "equation": "O–H* + Ru(tmm)(CO)₃ → O–Ru(CO)₃(tmm·H)*"}, {"sort": "loss of its CO to the gas", "equation": "Ru(tmm)(CO)₃ → Ru(tmm)(CO)₂* + CO", "outcome": "DFT converged a saddle. On the way in between the inhibitors, the potential found no hump that lay above both its own top of the reaction and a level 1.1 eV under the gas.", "doubts": ["Its by-product was started where a simple model of dispersion holds it well, so it may bind more strongly elsewhere on the surface.", "Some of these results are doubtful; see the notes after them."], "values": [{"quantity": "energy of the saddle, from the layer and the gas apart", "eV": {"r²SCAN+rVV10": 1.07, "HSE06-D3(BJ)": 0.99, "optB88-vdW": 0.86, "rev-vdW-DF2": 1.3, "ωB97M-V": 0.82}, "agreement": "The slab's 5 methods with dispersion agree on the sign, and span 0.48 eV, or 45% of r²SCAN+rVV10's value."}, {"quantity": "barrier, from the bound precursor to the saddle", "eV": {"r²SCAN+rVV10": 1.89, "HSE06-D3(BJ)": 1.86, "optB88-vdW": 1.85, "rev-vdW-DF2": 1.97, "ωB97M-V": 1.69}, "agreement": "The slab's 5 methods with dispersion span 0.28 eV, or 15% of r²SCAN+rVV10's value."}, {"quantity": "that top less the same reaction's on the clean face, each from its own reactants apart, in its own cell and at its own best site, which needn't be the same one", "eV": {"r²SCAN+rVV10": 0.37, "HSE06-D3(BJ)": 0.28, "optB88-vdW": 0.23, "rev-vdW-DF2": 0.37, "ωB97M-V": 0.14}, "agreement": "The slab's 5 methods with dispersion agree on the sign, and span 0.23 eV, or 62% of r²SCAN+rVV10's value."}, {"quantity": "reaction energy with all the products on the surface, from the layer and the gas apart", "eV": {"r²SCAN+rVV10": 0.67, "HSE06-D3(BJ)": 0.49, "optB88-vdW": 0.48, "rev-vdW-DF2": 0.89, "ωB97M-V": 0.35}, "agreement": "The slab's 5 methods with dispersion agree on the sign, and span 0.54 eV, or 81% of r²SCAN+rVV10's value."}, {"quantity": "reaction energy with its last product in the gas, from the layer and the gas apart", "eV": {"r²SCAN+rVV10": 0.8, "HSE06-D3(BJ)": 0.63, "optB88-vdW": 0.66, "rev-vdW-DF2": 1.01, "ωB97M-V": 0.48}, "agreement": "The slab's 5 methods with dispersion agree on the sign, and span 0.53 eV, or 66% of r²SCAN+rVV10's value."}], "states": [{"state": "the reaction's top", "energy_eV": 1.07, "lengths_Å": {"Ru163–O118": 2.82, "Ru163–C174": 2.89}, "height_of_its_Ru_above_the_undisturbed_layer's_highest_heavy_atom_Å": -0.6, "bonded_neighbours_Å": {"O118": "H123 0.97, Zr98 2.19, Zr105 2.55", "Ru163": "C176 1.86, C178 1.89, C165 2.07, C167 2.13, C164 2.25, C166 2.29", "C174": "O175 1.13"}, "bader_charges_e": {"O118": -1.25, "Ru163": 0.86, "C174": 1.15}, "gap_eV": {"r²SCAN+rVV10": 2.92, "HSE06-D3(BJ)": 3.79}, "dipole_e_Å": -0.04}, {"state": "the products on the surface", "energy_eV": 0.67, "lengths_Å": {"Ru163–O118": 2.31, "Ru163–C174": 5.19}, "height_of_its_Ru_above_the_undisturbed_layer's_highest_heavy_atom_Å": -1.0, "other_changes_among_the_surface's_own_bonds": "Zr105–O118 parted", "bonded_neighbours_Å": {"O118": "H123 0.97, Zr98 2.17, Ru163 2.31", "Ru163": "C176 1.85, C178 1.88, C165 2.06, C167 2.16, C164 2.25, C166 2.28, O118 2.31", "C174": "O175 1.13"}, "bader_charges_e": {"O118": -1.24, "Ru163": 0.93, "C174": 1.21}, "gap_eV": {"r²SCAN+rVV10": 3.14, "HSE06-D3(BJ)": 4.02}, "dipole_e_Å": -0.22}, {"state": "the surface without what leaves", "energy_eV": 0.8, "lengths_Å": {"Ru163–O118": 2.32}, "height_of_its_Ru_above_the_undisturbed_layer's_highest_heavy_atom_Å": -1.0, "other_changes_among_the_surface's_own_bonds": "Zr105–O118 parted", "bonded_neighbours_Å": {"O118": "H123 0.97, Zr98 2.16, Ru163 2.32", "Ru163": "C176 1.85, C178 1.88, C165 2.06, C167 2.16, C164 2.25, C166 2.28, O118 2.32"}, "bader_charges_e": {"O118": -1.24, "Ru163": 0.93}, "gap_eV": {"r²SCAN+rVV10": 3.15, "HSE06-D3(BJ)": 4.03}, "dipole_e_Å": -0.2}], "positions_Å": {"the reaction's top": "Zr98 -3.54 9.50 14.33; Zr105 -0.68 10.99 14.75; O118 -2.81 10.61 16.08; H123 -3.41 11.34 16.28; Ru163 -2.34 11.79 18.60; C164 -0.21 11.11 18.32; C165 -0.70 11.11 19.66; C166 -1.65 10.12 20.01; C167 -1.03 12.43 20.15; H168 0.47 11.89 18.01; H169 -0.12 10.16 17.81; H170 -2.12 10.15 20.99; H171 -1.61 9.15 19.52; H172 -1.50 12.51 21.13; H173 -0.40 13.26 19.87; C174 -4.29 9.66 18.75; O175 -4.80 9.30 19.69; C176 -2.19 13.40 17.68; O177 -2.01 14.48 17.31; C178 -3.94 12.35 19.43; O179 -4.85 12.78 19.99"}, "notes_on_the_results": {"doubts": ["Its saddle wasn't followed down to the reactants and the products."]}}], "not_searched": ["No attack on the inhibitor was searched, since none of the usual sorts suits it and this precursor.", "The clean face's reaction Ru(tmm)(CO)₃ → RuC₇H₆O₃*, with new covalent bonds wasn't searched here."], "rates": {"celsius": [150, 250, 350], "gas_pressure_Pa": 10, "log10_collisions_with_a_site_per_second": [4.2, 4.2, 4.1], "the_whole_molecule": {"vibrations": "estimated", "entropy_of_adsorption_J_per_mol_K_at_250_C_and_1_bar": -171, "desorption": {"log10_prefactor_per_second_at_250_C": 16.9, "arrhenius_activation_energy_eV_at_250_C": {"r²SCAN+rVV10": 0.71, "rev-vdW-DF2": 0.57, "optB88-vdW": 0.88, "HSE06-D3(BJ)": 0.77, "ωB97M-V": 0.76}, "log10_rate_constant_per_second": {"r²SCAN+rVV10": [8.4, 10.0, 11.1], "rev-vdW-DF2": [10.0, 11.4, 12.2], "optB88-vdW": [6.4, 8.4, 9.7], "HSE06-D3(BJ)": [7.7, 9.5, 10.7], "ωB97M-V": [7.8, 9.6, 10.7], "spread": [3.6, 3.0, 2.5]}}, "log10_share_of_sites_taken_if_it_did_not_react": {"r²SCAN+rVV10": [-4.2, -5.9, -7.0], "rev-vdW-DF2": [-5.8, -7.2, -8.1], "optB88-vdW": [-2.1, -4.2, -5.6], "HSE06-D3(BJ)": [-3.5, -5.3, -6.5], "ωB97M-V": [-3.6, -5.4, -6.6], "spread": [3.7, 3.0, 2.5]}}, "reactions": [{"equation": "O–H* + Ru(tmm)(CO)₃ → O–Ru(CO)₃(tmm·H)*"}, {"equation": "Ru(tmm)(CO)₃ → Ru(tmm)(CO)₂* + CO", "vibrations": "estimated", "over_its_transition_state_from_the_bound_molecule": {"log10_prefactor_per_second_at_250_C": 12.0, "arrhenius_activation_energy_eV_at_250_C": {"r²SCAN+rVV10": 1.87, "rev-vdW-DF2": 1.96, "optB88-vdW": 1.83, "HSE06-D3(BJ)": 1.85, "ωB97M-V": 1.67}, "log10_rate_constant_per_second": {"r²SCAN+rVV10": [-10.3, -6.1, -3.2], "rev-vdW-DF2": [-11.3, -6.9, -3.8], "optB88-vdW": [-9.9, -5.7, -2.8], "HSE06-D3(BJ)": [-10.0, -5.8, -3.0], "ωB97M-V": [-7.9, -4.1, -1.5], "spread": [3.4, 2.8, 2.3]}}, "log10_reverse_rate_constant_per_second": {"r²SCAN+rVV10": [7.7, 8.6, 9.2], "rev-vdW-DF2": [7.7, 8.6, 9.2], "optB88-vdW": [7.9, 8.8, 9.3], "HSE06-D3(BJ)": [6.5, 7.6, 8.3], "ωB97M-V": [6.8, 7.8, 8.6], "spread": [1.4, 1.2, 1.0]}, "desorption_of_its_by_product": "at once", "log10_chance_that_a_colliding_molecule_reacts_before_it_leaves": {"r²SCAN+rVV10": [-18.7, -16.1, -14.3], "rev-vdW-DF2": [-21.4, -18.3, -16.1], "optB88-vdW": [-16.2, -14.1, -12.6], "HSE06-D3(BJ)": [-17.7, -15.3, -13.6], "ωB97M-V": [-15.7, -13.7, -12.3], "spread": [5.7, 4.6, 3.8]}, "log10_rate_per_site_per_second_if_it_were_the_only_reaction": {"r²SCAN+rVV10": [-14.5, -11.9, -10.2], "rev-vdW-DF2": [-17.1, -14.1, -12.0], "optB88-vdW": [-12.0, -9.9, -8.5], "HSE06-D3(BJ)": [-13.5, -11.1, -9.5], "ωB97M-V": [-11.5, -9.5, -8.1], "spread": [5.6, 4.6, 3.9]}}]}}, "notes_on_the_results": {"doubts": ["Every OH bridges two Zr, whereas half of those on the like face of HfO₂ are terminal, so the two differ in their sites as well as their cation."]}, "run_times": ["annealing of the layer with the learned potential PET-MAD and D3(BJ), 2 runs (162 to 174 atoms): 515 to 678 s each on 16 vCPUs (AMD EPYC, Intel Xeon).", "search for the precursor's poses on the layer with the learned potential PET-MAD and D3(BJ), 2 runs (179 to 191 atoms): 713 to 760 s each on 16 vCPUs (AMD EPYC).", "search for the precursor's reaction in the layer with the learned potential PET-MAD and D3(BJ), 5 runs (179 to 191 atoms): 1,648 to 2,833 s each on 16 vCPUs (AMD EPYC, Intel Xeon).", "r²SCAN+rVV10 relaxation of a molecule in the DFT code, with the learned potential PET-MAD choosing the steps, 2 runs (2 to 17 atoms): 14 to 42 s each on 8 vCPUs (AMD EPYC).", "r²SCAN+rVV10 single point of a molecule in the DFT code, with a search for lower electronic states, 2 runs (2 to 17 atoms): 18 to 45 s each on 8 vCPUs (AMD EPYC).", "r²SCAN+rVV10 relaxation, with the learned potential PET-MAD choosing the steps, 13 runs (162 to 191 atoms): 31 to 699 s each on 16 vCPUs (AMD EPYC, Intel Xeon).", "anneals by molecular dynamics, and relaxations with a learned potential, and not DFT, 5 runs (179 to 191 atoms): 66 to 221 s each on one shared H100.", "r²SCAN+rVV10 single point, with a search for lower electronic states, 12 runs (162 to 191 atoms): 209 to 886 s each on 16 vCPUs (AMD EPYC, Intel Xeon).", "r²SCAN+rVV10 held relaxation, with the learned potential PET-MAD choosing the steps, 2 runs (191 atoms): 277 to 475 s each on 16 vCPUs (Intel Xeon).", "rev-vdW-DF2 single point, with a search for lower electronic states, 3 runs (162 to 179 atoms): 58 to 104 s each on 16 vCPUs (AMD EPYC, Intel Xeon).", "optB88-vdW single point, with a search for lower electronic states, 3 runs (162 to 179 atoms): 70 to 114 s each on 16 vCPUs (AMD EPYC, Intel Xeon).", "HSE06-D3(BJ) single point, with a search for lower electronic states (174 atoms): 25 s on one H200.", "ωB97M-V single point, with a search for lower electronic states (174 atoms): 56 s on one H200.", "rev-vdW-DF2 single point of a molecule in the DFT code, with a search for lower electronic states, 2 runs (2 to 17 atoms): 12 to 36 s each on 8 vCPUs (AMD EPYC).", "optB88-vdW single point of a molecule in the DFT code, with a search for lower electronic states, 2 runs (2 to 17 atoms): 10 to 38 s each on 8 vCPUs (AMD EPYC).", "HSE06-D3(BJ) single point of a molecule in the DFT code, with a search for lower electronic states (17 atoms): 16 s on one H200.", "ωB97M-V single point of a molecule in the DFT code, with a search for lower electronic states (17 atoms): 24 s on one H200.", "rev-vdW-DF2 single points on 3 structures in the DFT code, with a search for lower electronic states (191 atoms): 557 s on 16 vCPUs (Intel Xeon).", "optB88-vdW single points on 3 structures in the DFT code, with a search for lower electronic states (191 atoms): 550 s on 16 vCPUs (Intel Xeon).", "HSE06-D3(BJ) single points on 3 structures in the DFT code, with a search for lower electronic states (191 atoms): 76 s on one H100.", "ωB97M-V single points on 3 structures in the DFT code, with a search for lower electronic states (191 atoms): 189 s on one H100.", "r²SCAN+rVV10 search for a saddle in the DFT code, with the learned potential PET-MAD choosing the steps, 4 runs (179 atoms): 481 to 1,950 s each on 16 vCPUs (Intel Xeon).", "HSE06-D3(BJ) single point, with a search for lower electronic states (162 atoms): 21 s on one H100.", "ωB97M-V single point, with a search for lower electronic states (162 atoms): 59 s on one H100.", "HSE06-D3(BJ) single point of a molecule in the DFT code, with a search for lower electronic states (2 atoms): 11 s on 8 vCPUs (AMD EPYC).", "ωB97M-V single point of a molecule in the DFT code, with a search for lower electronic states (2 atoms): 28 s on 8 vCPUs (AMD EPYC).", "rev-vdW-DF2 single points on 6 structures in the DFT code, with a search for lower electronic states (179 atoms): 427 s on 16 vCPUs (AMD EPYC).", "optB88-vdW single points on 6 structures in the DFT code, with a search for lower electronic states (179 atoms): 367 s on 16 vCPUs (AMD EPYC).", "HSE06-D3(BJ) single points on 6 structures in the DFT code, with a search for lower electronic states (179 atoms): 139 s on one H100.", "ωB97M-V single points on 6 structures in the DFT code, with a search for lower electronic states (179 atoms): 398 s on one H100.", "HSE06-D3(BJ) single point, with a search for lower electronic states (179 atoms): 427 s on 16 vCPUs (AMD EPYC).", "ωB97M-V single point, with a search for lower electronic states (179 atoms): 1,870 s on 16 vCPUs (AMD EPYC)."]}